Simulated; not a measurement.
{"formula": "Ba(ClO3)2·H2O", "space_group": "C2/c", "property": "doping limits", "method": {"name": "r²SCAN supercells of the charged native defects, at one k-point, corrected for their size, and set against HSE06's band edges", "program": "VASP 6.6.1, with our DFT code for the band edges and the permittivity, and pydefect 0.10.1 for the correction", "known_error": "Where two crystals' limits differed by 0.75 eV or more, the one with the lower value had reached the higher measured carrier density in 26 of 26 p-type pairs, mostly against three oxides, and 36 of 47 n-type ones, and in wide gaps the limits can be too hopeful by 0.7 eV or more."}, "notes": ["The limits are from vacancies of Ba, H, Cl and O; the vacancy of a whole ClO₃ ion; interstitial Ba, H, Cl and O; the antisites O on Ba, O on H, O on Cl, Ba on O, H on O, Cl on O, Cl on H, H on Ba and H on Cl. Of the sites of O, only three were calculated. Net charges are in brackets, with any spin. With its electrons paired, each is taken at its usual charges, or, if it has none, at growing charges of both signs, up to one that is too great for it, and beyond 4 only as far as its ions' full charges lead. Unpaired electrons are tried where one of those states has a level for them. A listed state needn't be the defect's stable one anywhere in the gap, and at a high charge may include carriers that the host traps beside it. No molecular ion was calculated as an interstitial. The supercell has 96 atoms, and its images lie 11.9 Å apart. There, at one mean-value k-point, away from Γ, VASP relaxed 116 defect structures with PBEsol, and then, with r²SCAN, each defect's best at each charge that it held. A relaxation stops, often at its first step in the second functional, once it is predicted to gain under 4 meV more in the first or 8 meV in the second, and that gain is counted. One that runs out of steps may have up to 50 meV left. The size correction (after Kumagai and Oba) uses a static permittivity of 6.2 to 7.9 by axis.", "A limit is the Fermi level at which the first of these native defects costs nothing, and says nothing of whether a dopant dissolves or is shallow. The growth may be as rich in Cl as the element is at 0 K, and isn't limited by the hot gas.", "The remaining notes are on the crystal's structure and ground state.", "The gap in r²SCAN is typically 20 to 30% too narrow, by our tests."], "values": {"host_band_gap_eV": 7.1, "p_type_limit_above_valence_band_eV": null, "n_type_limit_below_conduction_band_eV": null, "growth_for_these_limits": "the one that needs the least gas", "are_only_lower_bounds": true}, "structure": {"cell": {"a": 12.572, "b": 7.858, "c": 8.922, "beta": 131.6}, "sites": [["Ba", "4e", 0, 0.1441, 0.25], ["H", "8f", 0.0419, 0.2715, 0.8651], ["Cl", "8f", 0.1953, 0.4755, 0.6928], ["O", "4e", 0, 0.8008, 0.25], ["O", "8f", 0.1153, 0.3605, 0.1191], ["O", "8f", 0.1523, 0.0174, 0.6364], ["O", "8f", 0.191, 0.4106, 0.5306]], "relaxed_in": "r²SCAN", "starting_structure": "a measured one from the Crystallography Open Database"}, "ground_state": {"method": "r²SCAN", "program": "our DFT code", "energy_above_hull_meV_per_atom": 97, "magnetic_order": "none"}, "notes_on_the_results": {"notes": ["Aligned by the mean electrostatic potential, HSE06's valence-band top lies 0.79 eV below r²SCAN's, and its conduction-band bottom 0.47 eV above r²SCAN's, whose gap is 5.84 eV with the supercell's settings. HSE06 can make a gap this wide too narrow, and both limits too hopeful. In our tests the limits were up to 0.7 eV too hopeful in main-group oxides and nitrides, and the gaps fell shortest in salts, while those of titanates and a tantalate were about right. The chemical potentials are bounded by the crystal's competing phases, calculated in our DFT code with r²SCAN at 0 K, and by H₂ and O₂ at 1000 K and 1 bar, with free energies from CODATA and the NIST-JANAF tables. Any lower form of its own formula is ignored. These energies put the crystal 82 meV per atom above its competing phases of other formulas, so it is taken as level with them, which narrows the chemical potentials' range or fixes them. No growth is in equilibrium with so unstable a crystal. Its own atoms' chemical potentials are on average 0.08 eV higher than those that are used, and one element's may be many times that, which could shift a limit either way.", "p-type limit: not settled, since a calculation gave no energy for the O vacancy (2+), interstitial Ba (2+), interstitial Cl (3+) and Cl on H (2+), which might pin first. The structures that did settle put it at 1.19 eV or more, counted from the valence-band top into the gap. With the Fermi level at that value, interstitial H (+) costs nothing. This is with chemical potentials, counted from the elements at 0 K, of −8.85 eV for Ba, −1.59 eV for H, 0.00 eV for Cl and 0.00 eV for O, in equilibrium with Cl₂, solid BaCl₂ from the Materials Project and solid BaCl₂·2H₂O from the Materials Project. By these energies the crystal can't form from H₂ and O₂ at 1000 K and 1 bar (−0.71 eV for H and −1.10 eV for O), so the growth that needs the least of those gases is taken, whether or not it is the best. For p-type doping it is usually the worst.", "In that growth, with the Fermi level at the valence-band top, the formation energies, in the order in which the donors would pin it, are −1.19 eV for interstitial H (+), −1.08 eV for the ClO₃ vacancy (+), −0.57 eV for Cl on O (+), −0.34 eV for Ba on O (2+), −0.04 eV for O on H (2+, spin 1/2), 0.19 eV for O on H (+), 2.43 eV for H on O (+), 2.51 eV for Ba on O (+, spin 1/2), 2.58 eV for O on Ba (+, spin 1/2) and 2.97 eV for O on Cl (+). For O on H (3+), a lower form of H on O (+) and a lower form of Cl on O (+) there is only a rough estimate from PBEsol, by which each would pin the Fermi level later. Interstitial H (+) has 1 O at 1.02 Å.", "n-type limit: not settled, since a calculation gave no energy for the Cl vacancy (5−), interstitial O (2−) and H on Cl (4−), which might pin first. The structures that did settle put it at 2.96 eV or more, counted from the conduction-band bottom into the gap. With the Fermi level at that value, the Ba vacancy (2−) costs nothing. This is with chemical potentials, counted from the elements at 0 K, of −6.97 eV for Ba, −1.59 eV for H, −0.94 eV for Cl and 0.00 eV for O, in equilibrium with solid BaCl₂ from the Materials Project, solid BaCl₂·2H₂O from the Materials Project and solid Ba(OH)Cl·2H₂O from the Materials Project. By these energies the crystal can't form from H₂ and O₂ at 1000 K and 1 bar (−0.71 eV for H and −1.10 eV for O), so the growth that needs the least of those gases is taken, whether or not it is the best. For p-type doping it is usually the worst.", "In that growth, with the Fermi level at the conduction-band bottom, the formation energies, in the order in which the acceptors would pin it, are −5.92 eV for the Ba vacancy (2−), −5.35 eV for O on Ba (2−, spin 1), −2.52 eV for the H vacancy (−), −7.48 eV for Cl on O (3−), −6.95 eV for O on Cl (3−), −4.63 eV for O on Cl (2−, spin 1/2), −6.87 eV for O on H (3−), −2.17 eV for Cl on O (−), −6.46 eV for O on Ba (3−, spin 1/2), −3.95 eV for Cl on O (2−, spin 1/2), −1.97 eV for H on Ba (−), −1.95 eV for O on H (−), −1.81 eV for O on Cl (−), −1.19 eV for O on Ba (−, spin 1/2), −0.77 eV for the Ba vacancy (−, spin 1/2), −1.31 eV for interstitial H (2−, spin 1/2), 1.66 eV for Ba on O (2−), 1.11 eV for interstitial H (−) and 4.67 eV for Ba on O (−, spin 1/2). For O on H (4−), O on Cl (5−), O on Cl (7−), a lower form of Ba on O (2−), Ba on O (4−) and Cl on O (4−) there is only a rough estimate from PBEsol, by which each would pin the Fermi level later. Around the Ba vacancy (2−), its 11 nearest O (at first 2.70 to 3.00 Å away) move about 0.15 Å outwards.", "The ClO₃ vacancy (2+), interstitial Cl (5+), O on Ba (2+), O on Cl (3+), O on Cl (2+), Cl on O (3+), Cl on O (2+), Cl on H (4+) and Cl on H (3+) are left out, since each doesn't hold that charge here, and takes electrons from the valence band or from distant atoms. Interstitial Cl (4+), Ba on O (4+), Ba on O (3+), O on Ba (4−), O on H (2−) and Ba on O (3−) are left out, since each gave no energy, so a limit may in truth lie deeper in the gap. Whether a defect holds a charge was tested only in PBEsol or r²SCAN, so a state that is left out might be held with the Fermi level between r²SCAN's band edge and HSE06's. One of the runs for each of O on Ba (2+), O on H (3+), O on Cl (+), O on Cl (3+), Cl on O (3+), O on Ba (2−, spin 1), O on Cl (3−) and O on Cl (7−) gave no usable energy, so a cheaper form may have been missed. A hole or an electron in a wide orbital that is made of a band's own states is taken to move with that band's edge from r²SCAN to HSE06. The formation energies above include that change, which is 0.79 eV for O on Ba (+, spin 1/2) and 0.79 eV for O on H (2+, spin 1/2)."]}, "run_times": {"this_property": ["Our DFT code, r²SCAN single point (24 atoms, 3×3×3 k-mesh): 10 s on 4 vCPUs (Intel Xeon).", "Our DFT code, HSE06 single point with band energies (24 atoms, 16 k-points, bands at 4 k-points): 65 s on 16 vCPUs (AMD EPYC).", "Our DFT code, r²SCAN single point with band energies (24 atoms, 60 k-points, bands at 4 k-points): 9 s on 16 vCPUs (Intel Xeon).", "Our DFT code, r²SCAN DFPT Γ-point phonons, permittivity and Born charges with their ground state (24 atoms, 3×3×3 k-mesh, further k-points of its own for the field's response): 28 s on 16 vCPUs (AMD EPYC).", "pydefect, finite-size charge corrections, 122 runs: 1 to 4 s each on 4 vCPUs, summing to 4.7 min.", "Our DFT code, r²SCAN DFPT permittivity and Born charges with their ground state (24 atoms, 3×3×3 k-mesh, further k-points of its own for the field's response): 13 s on 16 vCPUs (AMD EPYC).", "Our DFT code, RPA@r²SCAN dielectric matrix at one q-point with its ground state (24 atoms, 2 k-points, 1,375 empty bands, 150 eV screening cutoff): 58 s on 16 vCPUs (Intel Xeon).", "Our DFT code, DD-RSH-CAM single point (24 atoms, 16 k-points): 33 s on 16 vCPUs (AMD EPYC).", "Our DFT code, DD-RSH-CAM's screened stand-in single point with band energies (24 atoms, 16 k-points, bands at 4 k-points): 2.2 min on 16 vCPUs (Intel Xeon).", "Its runs, timed or not, include those on the perfect crystal, and any on an element, but not those behind its hull of competing phases."]}}